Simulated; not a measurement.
{"formula": "BaAu4Si", "space_group": "Cmcm", "property": "Mössbauer parameters", "of": {"nucleus": "197Au"}, "method": {"name": "r²SCAN", "program": "dft", "known_error": "Those of linear gold(I) were 11 to 38% too small, and those of square-planar gold(III) up to 1.9 mm/s off, most of all where the measured one is near zero."}, "notes": ["Spin–orbit coupling is left out, which can move the gradients at and beside Au. In our tests it moved some heavy elements' by next to nothing, and Bi's in Bi₂Se₃ by over half.", "Where the asymmetry is near 1, the signs and Vzz's axis say little.", "The line was fitted to shifts from −1.47 to +2.45 mm/s, so one outside that range may be further off."], "values": {"sites": {"Au1": {"isomer_shift_mm_per_s": null, "quadrupole_splitting_mm_per_s": -1.88, "Vzz_1e21_V_per_m2": -15.7, "asymmetry": 0.91, "Vzz_axis": "at 21° to its shortest bond (to Si)"}, "Au2": {"isomer_shift_mm_per_s": null, "quadrupole_splitting_mm_per_s": -3.13, "Vzz_1e21_V_per_m2": -29.3, "asymmetry": 0.2, "Vzz_axis": "along a"}, "Au3": {"isomer_shift_mm_per_s": null, "quadrupole_splitting_mm_per_s": -1.64, "Vzz_1e21_V_per_m2": -15.2, "asymmetry": 0.34, "Vzz_axis": "at 21° to its shortest bond (to Si)"}}}, "structure": {"cell": {"a": 4.635, "b": 20.242, "c": 5.793}, "sites": [["Ba", "4c", 0, 0.3771, 0.25], ["Au", "4a", 0, 0, 0], ["Au", "4c", 0, 0.5543, 0.25], ["Au", "8f", 0, 0.2091, 0.0029], ["Si", "4c", 0, 0.1065, 0.25]], "relaxed_in": "r²SCAN", "starting_structure": "a calculated one from the Alexandria database"}, "ground_state": {"method": "r²SCAN", "program": "dft", "energy_above_hull_meV_per_atom": 95, "magnetic_order": "none"}, "notes_on_the_results": {"notes": ["The parameters are for atoms at rest. Velocities are for the γ ray of 77.3 keV. The splitting has the sign of eQVzz, for the ground level's tabulated quadrupole moment Q of +547 mb (Stone, IAEA, INDC(NDS)-0833, 2021). A site's number counts its element's sites in the structure's order.", "At Au1 the isomer shift comes out as +2.50 mm/s.", "At Au2 the isomer shift comes out as +3.74 mm/s.", "At Au3 the isomer shift comes out as +3.91 mm/s.", "By Löwdin's projections in the DFT code, Au1's d orbitals hold 9.68 electrons, and dxy + dx²−y² − (dxz + dyz)/2 − dz² is +0.08, with z along the axis of Vzz; Au2's d orbitals hold 9.65 electrons, and dxy + dx²−y² − (dxz + dyz)/2 − dz² is +0.09, with z along the axis of Vzz; Au3's d orbitals hold 9.70 electrons, and dxy + dx²−y² − (dxz + dyz)/2 − dz² is +0.05, with z along the axis of Vzz. These counts move charge from anions to cations, so they compare only between sites with like neighbours, and to about 0.03 electron. A positive imbalance makes Vzz more positive, but uneven p orbitals, which aren't counted, often outweigh it.", "The isomer shift is against a source in Pt, from the density at the nucleus by a straight line that is fitted to the measured shifts of 12 sites. It misses those by nearly a fifth of their range, so the shift isn't given as a value."]}, "run_times": {"this_property": ["r²SCAN single point with electric field gradients (12 atoms, 864 k-points): 3.0 min on 4 vCPUs (Intel Xeon).", "r²SCAN single point with electric field gradients on a coarser k-mesh as a check (12 atoms, 336 k-points): 54 s on 4 vCPUs (Intel Xeon).", "r²SCAN single point (12 atoms, 336 k-points): 19 s on 16 vCPUs (Intel Xeon).", "Together these used 21 vCPU-minutes."]}}